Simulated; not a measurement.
{"formula": "Sc2RuCuGa4", "space_group": "Amm2", "property": "electric field gradients and quadrupole couplings", "method": {"name": "r²SCAN", "program": "dft", "known_error": "In our tests on 74 crystals, 83 quadrupole couplings of various elements lay typically 10% from the measured ones, and within 25% four times in five, though small ones can be far off."}, "notes": ["The gradients are for atoms at rest. Vzz is the tensor's principal value of largest size. A coupling is the size of eQVzz/h, for the isotope's tabulated quadrupole moment Q (Stone, IAEA, INDC(NDS)-0833, 2021). A site's number counts its element's sites in the structure's order."], "caution": "Some of these results are doubtful; see the notes after them.", "values": {"sites": {"Sc1": {"Vzz_1e21_V_per_m2": -4.34, "asymmetry": 0.61, "isotope": "45Sc", "quadrupole_coupling_size_MHz": 23.1, "highest_NQR_line_MHz": 4.76}, "Sc2": {"Vzz_1e21_V_per_m2": 0.61, "asymmetry": 0.65, "isotope": "45Sc", "quadrupole_coupling_size_MHz": 3.26, "highest_NQR_line_MHz": 0.668}, "Ru": {"Vzz_1e21_V_per_m2": -2.58, "asymmetry": 0.41, "isotope": "101Ru", "quadrupole_coupling_size_MHz": 28.7, "highest_NQR_line_MHz": 8.33}, "Cu": {"Vzz_1e21_V_per_m2": 3.58, "asymmetry": 0.32, "Vzz_axis": "along a", "isotope": "63Cu", "quadrupole_coupling_size_MHz": 19.1, "highest_NQR_line_MHz": 9.69}, "Ga1": {"Vzz_1e21_V_per_m2": 7.36, "asymmetry": 0.6, "isotope": "69Ga", "quadrupole_coupling_size_MHz": 30.4, "highest_NQR_line_MHz": 16.1}, "Ga2": {"Vzz_1e21_V_per_m2": -4.73, "asymmetry": 0.61, "isotope": "69Ga", "quadrupole_coupling_size_MHz": 19.6, "highest_NQR_line_MHz": 10.4}}}, "structure": {"cell": {"a": 6.569, "b": 4.073, "c": 9.725}, "sites": [["Sc", "2a", 0, 0, 0], ["Sc", "2b", 0.5, 0, 0.1553], ["Ru", "2a", 0, 0, 0.2837], ["Cu", "2b", 0.5, 0, 0.8688], ["Ga", "4c", 0.2045, 0, 0.7085], ["Ga", "4c", 0.3062, 0, 0.4426]], "relaxed_in": "r²SCAN", "starting_structure": "a calculated one from the Open Quantum Materials Database"}, "ground_state": {"method": "r²SCAN", "program": "dft", "energy_above_hull_meV_per_atom": 28, "magnetic_order": "none"}, "notes_on_the_results": {"notes": ["By Löwdin's projections, Cu's d orbitals hold 9.67 electrons, and dxy + dx²−y² − (dxz + dyz)/2 − dz² is −0.01, with z along the axis of Vzz. These counts move charge from anions to cations, so they compare only between sites with like neighbours, and to about 0.03 electron. A positive imbalance makes Vzz more positive, but uneven p orbitals, which aren't counted, often outweigh it.", "At Sc1, Sc2, Ru, Ga1 and Ga2, a coarser mesh of k-points may change the gradient by up to a quarter, or by 0.04 × 10²¹ V/m² where it is small."]}, "run_times": {"this_property": ["r²SCAN single point with electric field gradients, 2 runs (8 atoms): 28 s (1,536 k-points) and 48 s (3,240 k-points) on 16 vCPUs (AMD EPYC).", "r²SCAN single point (8 atoms, 750 k-points): 61 s on 4 vCPUs (AMD EPYC).", "Together these used 24 vCPU-minutes."]}}